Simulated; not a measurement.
{"formula": "Fe3Pt", "space_group": "Pm-3m", "property": "relaxed structure and ground state", "method": {"name": "PBE", "program": "dft", "in_general": "The crystal is relaxed with density functional theory in a plane-wave PAW code, using PBE, a GGA functional, with spin. DFT starts from a learned potential's guess (PET-MAD or PET-OMat) where that lies near the starting structure, and from the starting structure too where the guess goes far. A few collinear magnetic orders are tried wherever a moment survives, and the relaxation keeps the starting symmetry unless such an order lowers it. All this is at 0 K, for perfectly ordered crystals, without zero-point energy, spin–orbit coupling, a Hubbard U or long-range dispersion forces."}, "structure": {"cell": {"a": 3.737}, "sites": [["Fe", "3c", 0, 0.5, 0.5], ["Pt", "1a", 0, 0, 0]], "relaxed_in": "PBE", "starting_structure": "a measured one from the Crystallography Open Database", "before_relaxation": {"space_group": "Pm-3m", "cell": {"a": 3.73}, "sites": [["Fe", "3c", 0, 0.5, 0.5], ["Pt", "1a", 0, 0, 0]]}}, "values": {"volume_Å3_per_atom": 13.05, "density_g_per_cm3": 11.54, "formation_energy_eV_per_atom": -0.068, "band_gap_eV": 0.0, "magnetic_order": "ferromagnetic", "net_spin_moment_μB_per_formula_unit": 8.48, "largest_atomic_spin_moment_μB": 2.75}, "measured": ["Measured at an unlisted temperature: a = 3.730 Å (Buschow et al., Journal of Magnetism and Magnetic Materials 38, 1, 1983; COD 1523353). The relaxed volume is 0.6% larger."], "notes_on_the_results": {"notes": ["Relaxed Fe₃Pt: space group Pm-3m, 4 atoms in the primitive cell, 13.05 Å³ per atom, 11.54 g/cm³", "Neighbours: Fe has 8 Fe at 2.64 Å and 4 Pt at 2.64 Å [cuboctahedron]. Pt has 12 Fe at 2.64 Å [cuboctahedron]. The shortest Pt–Pt distance is 3.74 Å.", "Formation energy: −0.068 eV per atom, from ferromagnetic bcc Fe (space group Im-3m) and fcc Pt (space group Fm-3m).", "Magnetism: ferromagnetic, with a net moment of 8.48 μB per formula unit (μ₀M = 1.894 T). The moments within atomic spheres, whose radii are about 0.4 of each atom's shortest bond and so grow with it, are Fe 2.75, Pt 0.40 μB.", "This is the lowest state found from nine collinear starts. On the structure relaxed from parallel spins, rougher runs with fewer k-points give the states these energies in meV per Fe, by the share of Fe–Fe pairs that are opposed: parallel, 0; 1/3 at 2.64 Å and 1/3 at 3.73 Å, +39; 1/4 at 2.64 Å and half at 3.73 Å, +63; 2/3 at 2.64 Å and 1/3 at 3.73 Å, +66. With each relaxed and with the full k-points, the best other state lies 33 meV per Fe higher. The list leaves out further states, from +74 up.", "Band gap (PBE): none, so it is a metal. The density of states at the Fermi level, averaged over about 0.1 eV, is 1.11 per eV per atom. Its spin polarisation is 65%, in favour of the minority spin."]}, "run_times": {"this_calculation": ["PBE single point, 12 runs: from 5 s (4 atoms, 256 k-points, spin-polarised) to 49 s (16 atoms, 256 k-points, spin-polarised, light settings) on 4 vCPUs (Intel Xeon), summing to 3.5 min.", "PBE relaxation, 3 runs (spin-polarised): from 11 s (4 atoms, 686 k-points, 5 steps) to 64 s (4 atoms, 4,394 k-points, 5 steps) on 4 vCPUs (Intel Xeon), summing to 1.9 min.", "PBE relaxation (8 atoms, 350 k-points, spin-polarised, 6 steps): 17 s on 16 vCPUs (Intel Xeon).", "PBE single point (4 atoms, 686 k-points, spin-polarised, light settings): 7 s on 4 vCPUs (Intel Xeon).", "PBE single point with band energies (4 atoms, 4,394 k-points, bands at 146 k-points, spin-polarised): 19 s on 4 vCPUs (Intel Xeon).", "Together these used 28 vCPU-minutes."]}}